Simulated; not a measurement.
{"formula": "NiCoSe4", "space_group": "P2_1/c", "property": "magnetic ground state among collinear orders", "method": {"name": "r²SCAN", "program": "dft", "known_error": "On metals of V to Ni other than oxides and halides in our tests, it told rightly whether a magnet has a net moment or is an antiferromagnet in 82 of 96, made strong magnets' net moments 14% too large on average, and gave moments to 13 of 22 that have no magnetic order. Its competing phases and elements may have used any of our builds. Put on one zero, their energies agreed within 0.13 meV per atom in nine of ten, but about one magnetic run in fifty ended in another state."}, "notes": ["The moments are spins alone, and a site's is that within a sphere whose radius is about 0.4 of its atom's shortest bond.", "A label such as Se2 counts that element's sites, in the structure's order.", "The polarisation is averaged over about 0.1 eV.", "Without a U, r²SCAN can turn an insulating sulfide or selenide with moments into a metal, as r²SCAN did GaV₄S₈ in our tests, though most such metals had no gap in HSE06 either.", "r²SCAN can give a metal moments that are too large, or that the real one lacks, and can choose the wrong order."], "caution": "Some of these results are doubtful; see the notes after them.", "values": {"magnetic_order": "ferrimagnetic", "kind_of_order_is_decided_in_this_method": true, "net_moment_μB_per_formula_unit": 1.0, "magnetisation_T": 0.11, "site_moments_μB": {"Ni": [1.13, -1.18], "Co": [1.17, 1.14], "Se2": [0.02, -0.07]}, "spin_polarisation_at_fermi_level_percent": 100, "whole_band_gap_of_the_insulating_spin_eV": 0.66, "list_of_orders": [{"order": "the ground state's order (spins opposed in half of the Co–Ni pairs at 4.22 Å, all of the Ni–Ni pairs at 4.23 Å, none of the Co–Co pairs at 4.23 Å and none of the Ni–Ni pairs at 5.95 Å)", "energy_meV_per_magnetic_atom": -43}, {"order": "spins opposed in half of the Co–Ni pairs at 4.22 Å, all of the Ni–Ni pairs at 4.23 Å, none of the Co–Co pairs at 4.23 Å and all of the Ni–Ni pairs at 5.95 Å", "energy_meV_per_magnetic_atom": -14.4}, {"order": "spins opposed in half of the Co–Ni pairs at 4.22 Å, all of the Ni–Ni pairs at 4.23 Å, all of the Co–Co pairs at 4.23 Å and none of the Ni–Ni pairs at 5.95 Å", "energy_meV_per_magnetic_atom": -4.8}, {"order": "parallel spins (1.4 μB on Co)", "energy_meV_per_magnetic_atom": 0}, {"order": "Co opposed to Ni (spins opposed in all of the Co–Ni pairs at 4.22 Å, none of the Ni–Ni pairs at 4.23 Å, none of the Co–Co pairs at 4.23 Å and none of the Ni–Ni pairs at 5.95 Å)", "energy_meV_per_magnetic_atom": 3.2}]}, "structure": {"cell": {"a": 5.92, "b": 5.968, "c": 5.984, "beta": 90.38}, "sites": [["Ni", "2a", 0, 0, 0], ["Co", "2d", 0.5, 0, 0.5], ["Se", "4e", 0.1227, 0.1128, 0.3876], ["Se", "4e", 0.3887, 0.6201, 0.3812]], "relaxed_in": "r²SCAN", "starting_structure": "a calculated one from the Materials Project"}, "ground_state": {"method": "r²SCAN", "program": "dft", "energy_above_hull_meV_per_atom": 12}, "notes_on_the_results": {"notes": ["By their coarse meshes of k-points, the list's energies can be several meV off.", "Spins are opposed in half of the Co–Ni pairs at 4.20 Å and in half at 4.22 Å.", "This is the lowest state found from 27 collinear starts. The list's distances and energies, per Ni or Co atom, are from rougher runs with fewer k-points, on the structure relaxed from parallel spins. With the two compared states relaxed and with the full k-points, this state lies 46 meV per Ni or Co atom below parallel spins. The list leaves out further states, from +3.3 up.", "It is a half-metal, with its gap in the minority spin."]}}